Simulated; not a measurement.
{"formula": "TlCuSe2", "space_group": "I-42d", "property": "a calculation that gave no result", "of": "the paramagnet's gap, local moment and mass enhancement, from its frontier d bands alone", "method": {"name": "DMFT on the frontier bands, starting from the crystal as relaxed in r²SCAN", "program": "Quantum ESPRESSO 7.5", "settings": {"bands": "r2scan", "kelvin": 600}, "in_general": "Dynamical mean-field theory, by quantum Monte Carlo without magnetic order, on only the r²SCAN d bands at the Fermi level, which must stand apart. U and J come from the constrained RPA, raised by 15% (PBEsol's by 30%) where only some d orbitals count. Only density–density terms are kept. Correlations between atoms, spin–orbit coupling and other bands, which may narrow a gap, are left out. Quantum ESPRESSO gives the bands, our DFT code U and J, w2dynamics the impurity's solution, and TRIQS the lattice sums. Our own scripts choose the bands, run the loop, fit the self-energy, and derive gaps, masses and γ."}, "notes": ["Its times may leave out other runs that it had begun."], "structure": {"cell": {"a": 5.891, "c": 11.845}, "sites": [["Tl", "4a", 0, 0, 0], ["Cu", "4b", 0, 0, 0.5], ["Se", "8d", 0.2961, 0.25, 0.125]], "relaxed_in": "r²SCAN", "starting_structure": "a measured one from the Crystallography Open Database"}, "notes_on_the_results": {"notes": ["In r²SCAN without spin, each d shell that this method considers has few states near the Fermi level on one side of it, so none counts as open."]}, "run_times": {"this_calculation": ["Quantum ESPRESSO, r²SCAN ground state and orbital-projected bands (8 atoms): 3.8 min on 16 vCPUs (AMD EPYC)."]}}